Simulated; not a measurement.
{"property": "core-level binding energies and their shifts (XPS)", "surface": "bare Cu(111)", "species": "HCHO (formaldehyde), adsorbed whole. Its C is bonded to 1 Cu of the surface; its O is bonded to 2 Cu of the surface.", "structure_from": "r²SCAN+rVV10 in our DFT code relaxed it, after a search with a learned potential. It's the lowest structure found in which the adsorbate stays whole, and its reactions, which may lead lower, weren't searched for. In that functional it lies at -0.55 eV from the clean slab and the free adsorbate.", "series": ["Core levels after adsorption of aldehydes and ketones on bare Cu(111), changing the groups on the carbonyl", "Core levels after adsorption of HCHO on the close-packed faces of bare metals, changing the metal", "Core levels after adsorption of HCHO on the metals, nitrides and oxides that meet in selective deposition, changing the surface"], "slab": "The slab was cut from the bulk crystal, with 4 atomic layers. The lowest 2 are held at the bulk's places. Here its cell has 64 Cu, C, O and 2 H in all, on 0.88 nm², which makes 1.14 of the added species per nm².", "definition": "A binding energy is the energy that takes one electron out of that atom's core shell, with the other electrons relaxed and the nuclei held, as in the main line of an X-ray photoelectron spectrum (XPS). It counts from the Fermi level. For a shift from a gas, the clean face's work function is added. A shift is this line less the other, so that a positive one is a higher binding energy. Its initial-state part is the change in the depth of the shell's Kohn–Sham level without a hole, and its final-state part is the rest, which is negative where the hole is better screened. Satellites, multiplets and vibrations are left out.", "method": "Plane-wave PAW DFT in VASP 6.6.1, in r²SCAN, RPBE and PBEsol, all on that one structure, with a cutoff of 450 eV, real-space projectors, Gaussian smearing of 0.15 eV, a shifted 4×4 mesh, and the Coulomb kernel cut off across the vacuum. The PAW files are Cu, C, O and H. Each energy is the difference of two self-consistent total energies, with and without the hole (ΔSCF). The hole is spherical and has no spin, and the rest of the core is frozen. The runs have no spin. The electron goes to the Fermi level. Our own classical correction, for a charge and its mirror image with the calculated dipole, takes out the repulsion of the hole's periodic images. Charges are Bader's, from critic2, and count the hole's own. They're only a rough guide to a shift, since a hole makes its atom's basin swell, and the border between two atoms of one element moves easily. So a species' gain of Bader electrons overstates what the hole draws from the slab, most of all where its atom is bonded to the surface. A bond here is a distance within about 0.4 Å of the sum of two covalent radii.", "scale": "The calculation gives only differences, so each functional is made to match one measured line of each element, which no shift depends on: O 1s at 539.9 eV in H2O gas (as given by Ozaki et al., 2016); C 1s at 290.84 eV in CH4 gas (as given by Wang and Chong, 2025); Cu 2p3/2 at 932.7 eV from the Fermi level in copper (as given by the X-Ray Data Booklet).", "known_errors": "Our lab check was on faces of metals, clean and with atoms or small molecules. r²SCAN missed 19 measured shifts of the substrate's own top atoms by 0.07 eV on average, or 20% of their mean size (RPBE by 0.06 eV and PBEsol by 0.06 eV), and by 0.1 at most, and had the right sign in 15 of the 15 of 0.2 eV or more. It missed 34 binding energies by 0.20 eV on average, or 0.05% (RPBE by 0.26 eV and PBEsol by 0.27 eV), and by 0.7 at most. In a change of those from one species or surface to another it missed by 0.29 eV, or 23% of the changes' mean size. That met our own marks. On the molecules by which we chose the PAW files, r²SCAN's shifts differed on average from those of all-electron PySCF, whose whole core relaxes, by 0.03 eV for O (2%; 8 molecules; 0.05 eV in the final-state part alone), 0.05 eV for C (1%; 10 molecules; 0.03 eV in the final-state part alone) and 0.09 eV for Cu (16%; 3 molecules; 0.10 eV in the final-state part alone). In tests on Al, Cu or Ru, a line moved by 0.02 eV on average and 0.07 at most with the holes twice as far apart, at the same coverage (6 holes, in PBEsol); by 0.01 eV on average and 0.02 at most with a finer k-mesh (6 holes, in PBEsol); by 0.04 eV on average and 0.14 at most with a cutoff of 600 eV and exact projectors (6 holes, in r²SCAN). At the top of a tall species the holes' distance moved one by 0.11 eV. No thicker slab of a metal was tested. No shift of a surface species from a free molecule was checked against measurements, and such a one also has the error of the face's vacuum level. The lines are for this coverage, and include the field of the species in the other cells. In three PBEsol tests outside metals, a quarter of the coverage moved a line by 0.14 to 0.37 eV, or 14 to 27% of the species' change to the vacuum level. A line also depends on its structure: bonds 0.02 Å shorter moved one molecule's Hf 4f by 0.22 eV.", "substrate": {"about": "Its own lines are of a hole in a supercell of 64 atoms of the bulk crystal, at the slab's calculated lattice. The scales' crystals have lattices of their own, so even a pure metal's line can differ a little from the one that sets its scale.", "binding_energy_eV": {"Cu 2p3/2": {"r²SCAN": 932.8, "RPBE": 932.81, "PBEsol": 932.81}}, "clean_face's_work_function_eV": {"r²SCAN": 4.85, "RPBE": 4.61, "PBEsol": 4.92}, "work_function_with_the_species_in_r²SCAN_eV": 4.57}, "lines": [{"line": "O 1s", "atom": "O1", "which_is": "O in HCHO, bonded to C, and to 2 Cu of the surface", "atoms_like_it_with_itself": 1, "bond_lengths_ang": {"C": [1.34], "surface Cu": [2.05, 2.06]}, "height_over_the_clean_face's_outermost_heavy_atom_ang": 1.6, "binding_energy_eV": {"r²SCAN": 530.35, "RPBE": 530.42, "PBEsol": 530.59}, "shifts": [{"from": "free HCHO's O bonded to C", "eV": {"r²SCAN": -4.24, "RPBE": -4.43, "PBEsol": -4.1}, "initial-state_part_in_r²SCAN_eV": 0.88, "final-state_part_in_r²SCAN_eV": -5.12}], "in_r²SCAN": {"bader_charge_without_and_with_the_hole_e": [-1.11, -0.76], "species'_gain_of_bader_electrons_with_the_hole": 0.82, "correction_for_the_hole's_images_already_included_eV": 0.0}}, {"line": "C 1s", "atom": "C2", "which_is": "C in HCHO, bonded to 2 H and O, and to Cu of the surface", "atoms_like_it_with_itself": 1, "bond_lengths_ang": {"H": [1.09, 1.09], "O": [1.34], "surface Cu": [2.04]}, "height_over_the_clean_face's_outermost_heavy_atom_ang": 2.0, "binding_energy_eV": {"r²SCAN": 284.23, "RPBE": 284.28, "PBEsol": 284.37}, "shifts": [{"from": "free HCHO's C bonded to 2 H and O", "eV": {"r²SCAN": -5.55, "RPBE": -5.58, "PBEsol": -5.29}, "initial-state_part_in_r²SCAN_eV": -0.25, "final-state_part_in_r²SCAN_eV": -5.3}], "in_r²SCAN": {"bader_charge_without_and_with_the_hole_e": [0.48, -0.53], "species'_gain_of_bader_electrons_with_the_hole": 0.96, "correction_for_the_hole's_images_already_included_eV": 0.0}}, {"line": "Cu 2p3/2", "atom": "Cu3", "which_is": "surface Cu bonded to 9 Cu, and to C of the species", "atoms_like_it_with_itself": 1, "bond_lengths_ang": {"Cu": "2.45 to 2.65", "species C": [2.04]}, "height_over_the_clean_face's_outermost_heavy_atom_ang": 0.0, "binding_energy_eV": {"r²SCAN": 932.95, "RPBE": 932.95, "PBEsol": 932.96}, "shifts": [{"from": "the substrate's own line", "eV": {"r²SCAN": 0.15, "RPBE": 0.14, "PBEsol": 0.15}, "initial-state_part_in_r²SCAN_eV": 0.33, "final-state_part_in_r²SCAN_eV": -0.18}], "in_r²SCAN": {"bader_charge_without_and_with_the_hole_e": [0.08, 0.54], "correction_for_the_hole's_images_already_included_eV": 0.0}}, {"line": "Cu 2p3/2", "atom": "Cu4", "which_is": "surface Cu bonded to 9 Cu, and to O of the species", "atoms_like_it_with_itself": 2, "bond_lengths_ang": {"Cu": "2.49 to 2.65", "species O": [2.05]}, "height_over_the_clean_face's_outermost_heavy_atom_ang": 0.1, "binding_energy_eV": {"r²SCAN": 932.43, "RPBE": 932.43, "PBEsol": 932.44}, "shifts": [{"from": "the substrate's own line", "eV": {"r²SCAN": -0.38, "RPBE": -0.38, "PBEsol": -0.37}, "initial-state_part_in_r²SCAN_eV": -0.38, "final-state_part_in_r²SCAN_eV": 0.0}], "in_r²SCAN": {"bader_charge_without_and_with_the_hole_e": [0.18, 0.67], "correction_for_the_hole's_images_already_included_eV": 0.0}}], "agreement_of_the_functionals": {"shifts_whose_sign_they_agree_on": 4, "shifts_whose_sign_they_disagree_on": 0, "their_mean_span": "0.16 eV, or 6% of the shifts' mean size"}, "clean_face's_top_atoms'_binding_energies_in_r²SCAN_eV": ["Cu bonded to 9 Cu, 0.0 Å deep: 932.48", "Cu bonded to 12 Cu, 2.0 Å deep: 932.77"], "structure": {"about": "In Å, with z along the outward normal. The atoms with lines are numbered, and the rest of the species and the slab's nearest atoms follow.", "cell_ang": [[10.07, 0.0, 0.0], [-5.035, 8.721, 0.0], [0.0, 0.0, 19.0]], "atoms": ["O1 0.00 0.00 0.00", "C2 0.00 -1.28 0.39", "Cu3 0.00 -1.89 -1.55", "Cu4 1.29 0.43 -1.54", "H -0.92 -1.64 0.85", "H 0.92 -1.64 0.85", "Cu -1.30 0.42 -1.54", "Cu 1.26 -3.99 -1.60", "Cu -1.27 -3.99 -1.61", "Cu 0.00 -3.25 -3.64", "Cu 2.50 1.09 -3.61", "Cu 3.78 0.38 -1.61", "Cu 2.52 2.58 -1.61", "Cu 0.00 1.10 -3.61", "Cu -1.24 -1.08 -3.61", "Cu 2.54 -1.81 -1.63", "Cu 1.25 -1.07 -3.62", "Cu -0.01 2.62 -1.64", "Cu -2.55 -1.81 -1.63", "Cu -2.51 -3.26 -3.64", "Cu 2.52 -3.26 -3.64", "Cu 1.27 3.28 -3.64", "Cu 3.78 -1.07 -3.64"]}, "run_times": ["the ground state of a slab in VASP, in PBEsol and then RPBE and then r²SCAN (68 atoms): 2,081 s on 16 vCPUs (AMD EPYC).", "a core hole of a slab in VASP, in PBEsol and then RPBE and then r²SCAN, 4 runs (68 atoms): 1,579 to 2,083 s each on 16 vCPUs (AMD EPYC)."]}